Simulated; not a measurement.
{"formula": "SrC2O2N2", "space_group": "R3c", "property": "surface energy and band edges", "of": {"face": "(0 1 -1 2)", "terminations": ["O, with SrC at 0.75 Å beneath it as cut", "O, with N at 0.43 Å beneath it as cut"]}, "method": {"name": "r²SCAN on a slab", "program": "dft"}, "notes": ["The cut parts a slightly buckled plane of atoms, and a face that ends in the whole plane can have very different values.", "The cut breaks 12.5 Sr–O (2.66 to 3.06 Å) and 4.2 Sr–N (2.59 to 2.60 Å) bonds per nm², for the two new faces together.", "The slab's two sides differ, so its energy and stress are their means, and any pair of numbers is in the order of the terminations.", "The slab is bare and stoichiometric. A learned potential (PET-OMat) chose its cut.", "The remaining notes are on the crystal's structure and ground state.", "The gap in r²SCAN is typically 20 to 30% too narrow, by our tests."], "caution": "Some of these results are doubtful; see the notes after them.", "structure": {"cell": {"a": 11.914, "c": 12.56}, "sites": [["Sr", "18b", 0.0049, 0.3573, 0], ["C", "18b", 0.1204, 0.022, 0.1416], ["C", "18b", 0.1263, 0.0423, 0.8811], ["O", "18b", 0.141, 0.4278, 0.8132], ["O", "18b", 0.1704, 0.4175, 0.5421], ["N", "18b", 0.023, 0.1247, 0.6405], ["N", "18b", 0.0442, 0.1306, 0.3827]], "relaxed_in": "r²SCAN", "starting_structure": "a measured one from the Crystallography Open Database", "slab": {"atoms": 126, "thickness_A": 16.1, "surface_cell": {"a": 8.05, "b": 11.91, "gamma": 90.0}}}, "values": {"mean_surface_energy_J_per_m2": null, "ionisation_energy_eV": null, "electron_affinity_eV": null}, "ground_state": {"method": "r²SCAN", "program": "dft", "energy_above_hull_meV_per_atom": 0, "magnetic_order": "none"}, "notes_on_the_results": {"notes": ["As cut, the slab has an electric field inside, from a polar cut or from charge that passes between its sides, and it wasn't relaxed. Another termination of this face needn't have one. Such a field tilts a slab's levels, and makes its energy depend on its thickness. So its figures are unreliable, and none is given as a value."], "on_the_method": {"known_error": "None applies, since it gives no value."}}, "run_times": {"this_property": ["The learned potential PET-OMat, first guess at the structure, which DFT may not use (42 atoms): 10 s on 4 vCPUs (Intel Xeon).", "The learned potential PET-OMat, screening and relaxations of candidate slabs, 8 runs: from 13 s (at most 128 atoms) to 16 min (at most 200 atoms, 6 faces) on 16 vCPUs, summing to 53 min.", "r²SCAN single point, 13 runs: from 19 s (84 atoms, 4 k-points, cell with vacuum) to 14 min (252 atoms, 21 k-points, cell with vacuum) on 16 vCPUs (AMD EPYC), summing to 62 min.", "r²SCAN single point (42 atoms, 32 k-points): 21 s on 4 vCPUs (AMD EPYC).", "r²SCAN single point, 4 runs (42 atoms): from 17 s (24 k-points) to 61 s (30 k-points) on 4 vCPUs, summing to 3.0 min.", "r²SCAN single point (84 atoms, 6 k-points, cell with vacuum): 24 s on 16 vCPUs (AMD EPYC).", "r²SCAN relaxation in a fixed cell (84 atoms, 4 k-points, cell with vacuum, 6 steps): 4 s on one H100 GPU.", "r²SCAN relaxation in a fixed cell (126 atoms, 4 k-points, cell with vacuum, 8 steps): 73 s on 16 vCPUs (AMD EPYC).", "r²SCAN single point with band energies (126 atoms, 6 k-points, bands at 17 k-points, cell with vacuum): 2.3 min on 16 vCPUs (AMD EPYC).", "r²SCAN single point with band energies (42 atoms, 3×3×3 k-mesh, bands at 1 k-point): 20 s on 4 vCPUs (AMD EPYC).", "HSE06 single point with band energies (42 atoms, 3×3×3 k-mesh, bands at 1 k-point): 48 s on 16 vCPUs (AMD EPYC).", "HSE06 single point (84 atoms, 4 k-points, cell with vacuum): 2.0 min on 16 vCPUs (AMD EPYC).", "Together these used 33 vCPU-hours and 4 s of an H100.", "These runs were for 7 cuts of its faces together."]}}